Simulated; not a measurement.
{"formula": "Sr3Mg2Au4Ga2", "space_group": "P-3m1", "property": "orbital make-up of the electronic states", "method": {"name": "r²SCAN, with Löwdin's projections of the states", "program": "our DFT code", "known_error": "In our tests on 61 crystals, our DFT code and VASP agreed within 0.05 eV on a centre and 1 point on a share nine times in ten, but another choice of orbitals often changes a share by 10 to 60% of itself, and typically moves a centre by 0.1 eV, or by 0.3 for an early metal's d and 0.7 for a metal's p."}, "notes": ["Our DFT code projects the states on free atoms' orbitals, made orthogonal by Löwdin's method, and our own script averages over energy, so counts and shares are approximate.", "A shell's centre is the mean energy of the middle 80% of its filled states, over all its element's atoms, and its marks are the means around their 10% and 90% points. Its count includes its share of the bonds, so a formally empty shell has one too.", "Energies are from the Fermi level, and states are counted down to −12 eV, or −17 for Ga 4s and Ga 4p. A shell may have gaps between its marks, so its centre is a mean and needn't be a level. Weight in a distant band can pull a mark far out, and the centre too.", "Densities of states are of both spins, and are converged to about 5%, except beside narrow peaks and in dips. Those at the Fermi level are averaged over about 0.1 eV, so beside a steep edge they take in its tail.", "The rest of the states lies in shells that aren't named, such as most elements' outer s, or in no orbital, as between the atoms. Most metals' empty p shells aren't projected on, so their neighbours' counts and shares take in part of that weight.", "The empty d shell of Sr is projected on for the shares, and not for the counts.", "The d shell of Sr is wide enough to take in part of the neighbours' states, so its weight at the Fermi level can be too high.", "These states are calculated without spin–orbit coupling, which would split Au 5d."], "values": {"filled_shells": {"Au 5d": {"electrons_per_atom": 9.8, "centre_eV": -4.87, "lower_mark_eV": -5.3, "upper_mark_eV": -4.4}, "Ga 4s": {"electrons_per_atom": 1.6, "centre_eV": -6.17, "lower_mark_eV": -8.0, "upper_mark_eV": -1.9}, "Ga 4p": {"electrons_per_atom": 2.8, "centre_eV": -2.09, "lower_mark_eV": -5.2, "upper_mark_eV": -0.2}}, "states_at_the_fermi_level_per_eV_per_atom": 0.54, "mean_states_per_eV_per_atom_in_ranges_from_the_fermi_level": {"−1.5 to 0 eV": 0.44, "−0.3 to 0 eV": 0.47, "0 to 0.3 eV": 0.58, "0 to 1.5 eV": 0.53}, "shares_at_the_fermi_level_percent": {"Ga 4p": 40, "Sr 4d": 24, "Au 5d": 5, "Ga 4s": 2, "the rest": 30}, "states_at_the_fermi_level_per_eV_per_atom_of_its_element": {"Sr 4d": 0.48, "Au 5d": 0.073, "Ga 4s": 0.047, "Ga 4p": 1.19}}, "structure": {"cell": {"a": 4.524, "c": 15.881}, "sites": [["Sr", "1a", 0, 0, 0], ["Sr", "2c", 0, 0, 0.2671], ["Mg", "2d", "1/3", "2/3", 0.4396], ["Au", "2d", "1/3", "2/3", 0.1326], ["Au", "2d", "1/3", "2/3", 0.6115], ["Ga", "2d", "1/3", "2/3", 0.8653]], "relaxed_in": "r²SCAN", "starting_structure": "a calculated one from the Alexandria database"}, "ground_state": {"method": "r²SCAN", "program": "our DFT code", "energy_above_hull_meV_per_atom": 61, "magnetic_order": "none"}, "notes_on_the_results": {"notes": ["Within 1.5 eV of the Fermi level the density of states, per eV and atom and averaged over about 0.1 eV, is highest (0.66) at +0.90 eV. Within 1.5 eV of the Fermi level it is lowest (0.31) at +0.55 eV."]}, "run_times": {"this_property": ["Our DFT code, r²SCAN single point with density of states, 2 runs (11 atoms, 243 k-points, 1,445-point k-mesh for the density of states): 21 to 26 s each on 16 vCPUs (AMD EPYC).", "Of these, the runs added for the analysis of the shells (methods run: r²SCAN) used 5.6 vCPU-minutes.", "Of these, the runs added for the analysis of the Fermi level (methods run: r²SCAN) used 6.9 vCPU-minutes.", "A calculation may also rest on runs that weren't added for it."]}}